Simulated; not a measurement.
{"formula": "Cd2Br3Cl", "space_group": "Pm", "property": "spin–orbit splittings at the band edges", "method": {"name": "r²SCAN with spin–orbit coupling", "program": "dft", "known_error": "In our tests on 11 semiconductors with no atom heavier than tellurium, r²SCAN's split-off energies were typically 5% under the measured ones (in Carrier and Wei, arXiv:cond-mat/0403409), while its gaps are usually too narrow, and its spin splittings have had only one test against measurement (Sakano et al., arXiv:1205.3005)."}, "notes": ["The bands, and so the gap, were made self-consistent with spin–orbit coupling, with no atom moved.", "Coordinates of k are in the reciprocal axes of the conventional cell.", "The remaining notes are on the crystal's structure and ground state.", "The gap of a halide in r²SCAN+rVV10 is typically 25 to 35% too narrow, by our tests."], "structure": {"cell": {"a": 6.824, "b": 3.946, "c": 6.606, "beta": 110.02}, "sites": [["Cd", "1a", 0, 0, 0], ["Cd", "1b", 0.4959, 0.5, 0.9986], ["Br", "1a", 0.247, 0, 0.7434], ["Br", "1a", 0.7487, 0, 0.2522], ["Br", "1b", 0.7468, 0.5, 0.7459], ["Cl", "1b", 0.2395, 0.5, 0.2255]], "relaxed_in": "r²SCAN+rVV10", "starting_structure": "a calculated one from the Open Quantum Materials Database"}, "values": {"r²SCAN_gap_without_the_coupling_eV": 3.49, "r²SCAN_gap_with_the_coupling_eV": 3.39, "valence_top_at": "near k = (0.49, 0.01, −0.01)", "conduction_bottom_at": "Γ", "valence_spin_splitting_meV": 6, "valence_spin_splitting_coefficient_α_eV_Å": 0.14, "conduction_spin_splitting_meV": 0, "conduction_spin_splitting_coefficient_α_eV_Å": 0.07}, "ground_state": {"method": "r²SCAN+rVV10", "program": "dft", "energy_above_hull_meV_per_atom": 3, "magnetic_order": "none"}, "notes_on_the_results": {"notes": ["Without the coupling, neither edge is a threefold level that lies clear of the other bands, so no split-off energy is given.", "Spins at the valence edge: the band's two branches lie 6.4 meV apart. The edge lies 0.025 Å⁻¹ from the zone-boundary point k = (0.5, 0, 0), where time reversal makes them meet, and 1.1 meV higher than the band there. Near that point they part by 2αk, with a linear coefficient α of 0.14 eV Å along [0 1 0], 0.07 roughly along [0 0 1], and next to nothing at right angles to both. The spins keep mostly to one axis, roughly along [3 0 1]. Their component along it makes up 99% of their squared length, with each direction of k weighted by its splitting squared. But the spin–orbit field that splits the branches keeps less to one axis than the spins do, since they follow it more fully along some axes than along others. The field's share, which is the largest α² over the sum of α² along α's three principal axes, is 83%, and counts as the overall share. Rashba's pattern makes up 51% of the spins' squared length, with the same weights.", "Spins at the conduction edge: the band's two branches lie within 1 meV of each other. Near Γ they part by 2αk, with a linear coefficient α of 0.07 eV Å across [1 0 3] and next to nothing along it. The spins circle round the point at right angles to k, in Rashba's pattern. Their component along any one axis makes up at most 53% of their squared length, with each direction of k weighted by its splitting squared. Rashba's pattern makes up 100% of the spins' squared length, with the same weights."]}, "run_times": {"this_property": ["r²SCAN single point, 2 runs (6 atoms): 9 s (54 k-points) and 10 s (240 k-points) on 4 vCPUs.", "r²SCAN single point with band energies, 2 runs (6 atoms, 54 k-points): 14 s (bands at 28 k-points) and 17 s (bands at 122 k-points) on 4 vCPUs (Intel Xeon).", "r²SCAN+SOC single point with band energies (6 atoms, 54 k-points, with a search for the band edges over many further k-points): 16 s on 16 vCPUs (AMD EPYC).", "Together these used 7.6 vCPU-minutes."]}}